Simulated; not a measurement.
{"formula": "Rb2ReBr5F", "space_group": "I4mm", "property": "Bader charges", "method": {"name": "r²SCAN+rVV10, with Bader's analysis of the density", "program": "our DFT code", "known_error": "In our tests on over 100 crystals, our DFT code's and VASP's mean charges of an element differed by 0.01 e in the median, and by about 0.3 e at most, in perchlorates, where our DFT code's match a calculation with all the electrons."}, "notes": ["A Bader charge is not an oxidation state: in a salt it's usually smaller, and in an alloy it also counts how the atoms share the space.", "Our own script averages the atoms' charges, and gives any maximum of the density on a bond between two like atoms of a non-metal or metalloid to those atoms.", "The values leave out spin–orbit coupling.", "The remaining notes are on the crystal's structure and ground state.", "Without a U, the gap in r²SCAN+rVV10 of a compound with moments on an open d shell can be several times too narrow.", "The magnetic orders were compared without spin–orbit coupling, which is strong on Re, and can change which is lowest.", "r²SCAN+rVV10 can choose the wrong magnetic order, or give one to a crystal that really has none."], "values": {"mean_charges_e": {"Rb": 0.87, "Re": 1.68, "Br": -0.55, "F": -0.69}, "mean_basin_volumes_Å3": {"Rb": 28.8, "Re": 14.2, "Br": 35.9, "F": 19.9}}, "structure": {"cell": {"a": 7.353, "c": 10.092}, "sites": [["Rb", "4b", 0, 0.5, 0], ["Re", "2a", 0, 0, 0.2484], ["Br", "2a", 0, 0, 0.0007], ["Br", "8c", 0.2422, 0.2422, 0.2512], ["F", "2a", 0, 0, 0.4415]], "relaxed_in": "r²SCAN+rVV10", "starting_structure": "a calculated one from the Alexandria database"}, "ground_state": {"method": "r²SCAN+rVV10", "program": "our DFT code", "energy_above_hull_meV_per_atom": 36, "magnetic_order": "antiferromagnetic"}, "run_times": {"this_property": ["Our DFT code, r²SCAN+rVV10 single point with Bader charges (18 atoms, 72 k-points, spin-polarised): 19 s on 16 vCPUs (AMD EPYC)."]}}